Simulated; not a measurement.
{"fragment": "MoO2I2", "formula": "MoO2I2", "face": "Mo(321)", "about": "Part of a network of reactions for the thermal atomic layer deposition of Mo on itself. The slab was cut from the crystal at rev-vdW-DF2's lattice (a = 3.149 Å), and is 8.2 Å thick, with its lowest 45% of atoms held. It has narrow (110) terraces, between close-packed steps. In rev-vdW-DF2's tests of this slab with Cl, CO and an adatom, a finer k-mesh than the energies' moved an energy of adsorption by up to 0.02 eV (0.9%), a wider cell (where the site was the same) by 0.010 eV (0.5%), and more held layers by 0.007 eV (0.4%), where the percentages are of those energies' mean size.", "method": "Plane-wave PAW DFT. rev-vdW-DF2 made the structures and vibrations, from starts that learned potentials proposed, and r²SCAN+rVV10, optB88-vdW and RPBE are single points on those structures. optB88-vdW is close kin to rev-vdW-DF2, so their agreement shows little, and RPBE has no dispersion, so it binds large fragments too weakly. A star marks what is adsorbed. Each fragment is alone in its cell on a clean face, where a film that grows is crowded and rough. Energies are electronic, with no zero-point energy unless they say so. The slab is Mo66, with its lowest 30 atoms held, in a cell of 1.11 nm² by 25 Å, with a dipole correction. Its k-mesh is 2×2 shifted for structures and 3×3 for energies, which are extrapolated from a Gaussian smearing of 0.2 eV. Each energy had a search for lower electronic states. rev-vdW-DF2's also tested for a magnet, and the other methods have spin only where it found one. Free molecules and solids were relaxed in rev-vdW-DF2 too, in cells and meshes of their own, and each method has one cutoff for them and the slab. Atoms count as bonded within 1.22 times the sum of their covalent radii plus 0.1 Å, and hollows of different stacking aren't told apart. Wavenumbers are with the slab held still, so by the reduced mass the stretch of a bond to one of its atoms is too low, by up to about half where that atom is much the lighter.", "search": "The learned potential PET-MAD relaxed 112 starts, which were made by bringing the free molecule down onto the face, and as that could put its centre on the slab, 72 more that were docked. It then tried 96 changes to the lowest. Another learned potential relaxed 144 more starts. DFT relaxed 6 of the proposed structures. Its state came from none of those searches' starts, but from a second search or a saddle's descent.", "known_errors": ["Against 9 binding energies of H, O and small molecules on Ru, Rh and Ir, derived from measurements, the mean absolute error was 0.33 eV (29% of the mean size) in rev-vdW-DF2, 0.49 (43%) in r²SCAN+rVV10, 0.33 (29%) in optB88-vdW and 0.29 (25%) in RPBE. In rev-vdW-DF2, all of them were too strong. RPBE's error is mostly that of NH₃ and two alkanes, which it binds too weakly or not at all. In rev-vdW-DF2, 7 differences between them of over 0.2 eV (0.61 on average) were 25% off, and 100% had the right sign. So rev-vdW-DF2 missed our pass mark (0.2 eV and 25%, with differences under 50% off and 85% right in sign). Trends between faces are barely tested. No measured case had a halogen, a precursor or a large ligand, or was on Mo or a compound.", "In all 26 whole reactions that were checked against tabulated enthalpies (of metal halides, carbonyls and RuO₄), all four methods put the way from the gaseous precursor to the film too far uphill, by a mean 1.6 to 1.9 eV a molecule (47% to 57% of the mean size). Their spread doesn't show this error, and how it's shared among the steps is unknown.", "A random 75 early fragments were searched again, about three times as hard and from another seed. In rev-vdW-DF2 that found a state over 0.1 eV lower (3% of a mean formation energy) in 6 of them, by at most 0.8 eV. The larger ones among them had had about 50 to 65 starts on PET-MAD, where later ones have 112."], "first_starts_that_became_something_else_on_PET-MAD": {"MoO2I* + I*": 45, "MoO2* + 2 I*": 35, "MoOI* + I* + O*": 4}, "adsorption_energy_eV": {"reaction": "MoO2I2(g) → MoO2I2*", "rev-vdW-DF2": -7.06, "r²SCAN+rVV10": -7.81, "optB88-vdW": -6.9, "RPBE": -4.81, "range": "3.00 eV, 45% of their mean size (0.91 eV without RPBE)", "signs": "agree"}, "formation_energy_eV": {"reaction": "Mo(solid) + 2 HI(g) + 2 H2O(g) → MoO2I2* + 3 H2(g)", "rev-vdW-DF2": -7.64, "r²SCAN+rVV10": -8.22, "optB88-vdW": -7.81, "RPBE": -5.63, "range": "2.59 eV, 35% of their mean size (0.58 eV without RPBE)", "signs": "agree"}, "desorption": {"about": "Whole, by detailed balance with an ideal gas, assuming that every collision sticks with no barrier, on 15 sites a nm². It may react sooner. The adsorbate's atoms vibrate harmonically on a rigid slab, with imaginary modes and those under 50 cm⁻¹ raised to that, which understates the entropy of what is loosely bound.", "°C": [200, 300, 400], "rev-vdW-DF2_zero_point_change_on_adsorbing_eV": -0.01, "free_energy_of_adsorption_at_10_Pa_eV": {"rev-vdW-DF2": [-5.63, -5.34, -5.05], "r²SCAN+rVV10": [-6.38, -6.09, -5.8], "optB88-vdW": [-5.46, -5.17, -4.89], "RPBE": [-3.37, -3.08, -2.8]}, "log10_rate_constant_per_s": {"rev-vdW-DF2": [-56.4, -43.4, -34.3], "r²SCAN+rVV10": [-64.3, -50.0, -39.9], "optB88-vdW": [-54.6, -41.9, -33.0], "RPBE": [-32.3, -23.5, -17.4], "range": [32.0, 26.5, 22.5], "range_without_RPBE": [9.7, 8.1, 6.9]}}, "in_rev-vdW-DF2": {"bonded": "Mo to 6 Mo; I to 1 Mo; I to 3 Mo; O to 3 Mo; O to 2 Mo", "bonds_to_the_slab_Å": {"Mo1–Mo(s)": [2.59, 2.66, 2.73, 2.91, 3.16, 3.21], "I2–Mo(s)": [2.82], "I3–Mo(s)": [2.85, 2.94, 2.97], "O4–Mo(s)": [2.06, 2.15, 2.25], "O5–Mo(s)": [1.98, 2.11]}, "own_bonds_Å": {"Mo1–I2": 2.78, "Mo1–I3": 3.11, "Mo1–O4": 2.12, "Mo1–O5": 2.09}, "bader_charge_e": -2.15, "bader_charges_e": {"Mo1": 0.8, "I2": -0.4, "I3": -0.38, "O4": -1.11, "O5": -1.06}, "work_function_eV": {"clean": 4.45, "with_it": 4.41}, "d_band_centre_of_the_bonded_atoms_when_clean_eV": -0.19, "largest_move_of_a_slab_atom_Å": 0.19, "wavenumbers_cm-1": "33 48 57 69 101 111 125 156 195 253 271 363 391 476 518", "poses_and_their_eV_above_it_on_the_structures_mesh": [["Mo to 6 Mo; I to 1 Mo; I to 3 Mo; O to 3 Mo; O to 2 Mo", 0.0], ["Mo to 6 Mo; I to 2 Mo; I to 3 Mo; O to 3 Mo; O to 2 Mo", 0.11], ["Mo to 4 Mo; I to 3 Mo; I to 1 Mo; O to 2 Mo (×2)", 0.15], ["Mo to 5 Mo; I to 2 Mo; I to 3 Mo; O to 3 Mo; O to 2 Mo", 0.17]], "structure_Å": "Mo1 0.00 0.00 0.88; I2 -0.73 2.40 2.07; I3 2.96 0.20 1.81; O4 0.71 -1.99 0.73; O5 -1.78 -0.86 1.56; Mo(s) -1.06 0.43 -1.45; Mo(s) 1.02 -1.45 -1.43; Mo(s) -0.05 2.83 -0.63; Mo(s) 1.95 1.03 -0.73; Mo(s) -3.06 -0.29 0.17; Mo(s) -1.22 -2.22 0.05; Mo(s) 3.97 -0.90 -0.71; Mo(s) 4.93 1.49 0.01; Mo(s) 0.99 -4.01 0.03"}, "run_times": ["a search for a fragment's poses with the learned potential PET-MAD (71 atoms): 1,011 s on 16 vCPUs (AMD EPYC).", "relaxations with a learned potential, and not DFT (71 atoms): 32 s on one shared H100.", "rev-vdW-DF2 relaxation of a slab, 7 runs (66 to 71 atoms): 29 to 838 s each on 16 vCPUs (AMD EPYC, Intel Xeon).", "rev-vdW-DF2 single point on a slab, with a search for lower electronic states, 3 runs (66 to 71 atoms): 16 to 337 s each on 16 vCPUs (AMD EPYC).", "r²SCAN+rVV10 single point on a slab, with a search for lower electronic states, 2 runs (66 to 71 atoms): 117 to 153 s each on 16 vCPUs (AMD EPYC).", "optB88-vdW single point on a slab, with a search for lower electronic states, 2 runs (66 to 71 atoms): 36 to 58 s each on 16 vCPUs (AMD EPYC).", "RPBE single point on a slab, with a search for lower electronic states, 2 runs (66 to 71 atoms): 34 to 38 s each on 16 vCPUs (AMD EPYC).", "rev-vdW-DF2 force constants of an adsorbate by finite differences in the DFT code (71 atoms): 399 s on 16 vCPUs (AMD EPYC)."]}